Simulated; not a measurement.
{"formula": "KPb2AcCl8", "space_group": "Pmmm", "property": "spin–orbit splittings at the band edges", "method": {"name": "r²SCAN with spin–orbit coupling", "program": "dft", "known_error": "In our tests on 11 semiconductors with no atom heavier than tellurium, r²SCAN's split-off energies were typically 5% under the measured ones (in Carrier and Wei, arXiv:cond-mat/0403409), while its gaps are usually too narrow, and its spin splittings have had only one test against measurement (Sakano et al., arXiv:1205.3005)."}, "notes": ["The bands, and so the gap, were made self-consistent with spin–orbit coupling, with no atom moved.", "The crystal has an inversion, which with time reversal keeps every level twofold, so no band's spins are split.", "The ground state's gap with the coupling is from another run, whose band edges were sought in another way.", "Coordinates of k are in the reciprocal axes of the conventional cell.", "The remaining notes are on the crystal's structure and ground state.", "Without spin–orbit coupling, the gap in r²SCAN+rVV10 of a halide of Tl or Pb is typically about 10% too narrow.", "With spin–orbit coupling a gap in r²SCAN+rVV10 is usually too narrow, so it needn't be nearer the real one than the gap without."], "structure": {"cell": {"a": 4.986, "b": 7.069, "c": 9.932}, "sites": [["K", "1a", 0, 0, 0], ["Pb", "2t", 0.5, 0.5, 0.2297], ["Ac", "1c", 0, 0, 0.5], ["Cl", "2o", 0.5, 0.262, 0], ["Cl", "2p", 0.5, 0.2411, 0.5], ["Cl", "4u", 0, 0.2548, 0.2609]], "relaxed_in": "r²SCAN+rVV10", "starting_structure": "a calculated one from the Alexandria database"}, "values": {"r²SCAN_gap_without_the_coupling_eV": 3.82, "r²SCAN_gap_with_the_coupling_eV": 3.33, "valence_top_at": "zone-boundary point k = (0, 0.5, 0)", "conduction_bottom_at": "zone-boundary point k = (0, 0.5, 0)", "valence_spin_splitting_meV": 0, "valence_spin_splitting_coefficient_α_eV_Å": 0, "conduction_spin_splitting_meV": 0, "conduction_spin_splitting_coefficient_α_eV_Å": 0}, "ground_state": {"method": "r²SCAN+rVV10", "program": "dft", "energy_above_hull_meV_per_atom": 47, "magnetic_order": "none"}, "notes_on_the_results": {"notes": ["Without the coupling, neither edge is a threefold level that lies clear of the other bands, so no split-off energy is given.", "The remaining notes are on the crystal's structure and ground state.", "The crystal's relaxation began in space group P2/m with 12 atoms in the primitive cell, and ended within 0.03 Å of the higher symmetry of space group Pmmm."]}, "run_times": {"this_property": ["r²SCAN single point, 2 runs (12 atoms): 22 s (36 k-points) and 27 s (108 k-points) on 4 vCPUs (Intel Xeon).", "r²SCAN single point with band energies (12 atoms, 36 k-points, bands at 76 k-points): 14 s on 16 vCPUs (Intel Xeon).", "r²SCAN single point with band energies (12 atoms, 36 k-points, bands at 10 k-points): 23 s on 4 vCPUs (Intel Xeon).", "r²SCAN+SOC single point with band energies (12 atoms, 36 k-points, with a search for the band edges over many further k-points): 6.1 min on 16 vCPUs (Intel Xeon).", "Together these used 1.8 vCPU-hours."]}}